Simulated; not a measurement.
{"material": "GaN with Gd on 16.7% of the cation sites, as a (0001) film at +1% biaxial strain", "series": ["GaN with 8 X on cation sites, in a cell of 48 formula units, as a film at +1% strain: the element X changes", "GaN with n Gd on cation sites, in a cell of 48 formula units, as a film at +1% strain: the number n changes", "GaN with 8 Gd on cation sites, in a cell of 48 formula units, as a film: the strain changes"], "method": "Plane-wave PAW DFT in our DFT code, with static nuclei, in a neutral periodic cell of 48 formula units, Ga40Gd8N48. Structures were searched with the learned potential PET-MAD, which also proposed the steps, and relaxed on r²SCAN+rVV10's forces at the k-point (¼, ¼, ¼). Values in r²SCAN, PBEsol and LDA are each relaxed again in that functional, on its own lattice, and HSE06's are single points on the r²SCAN+rVV10 structures. Energies, gaps and charges are taken on four k-points that include Γ, after a search for lower electronic states, which also tries spin in the main method, and in the others if the gap is narrow. A gap is between the last filled and the first empty level there, a defect's included. The smooth cutoff is centred at 570 eV, or 510 eV in HSE06. The film is a bulk cell with no surfaces, whose plane is held at this strain from the same composition's stress-free wurtzite phase (positive is tensile). Its height is free. The cations are in one fixed quasi-random arrangement. The 4f shell of Gd is held in the core. Coordinations are Hoppe's effective ones, with their weighted bond lengths. The layered structure is the wurtzite's own cell, relaxed with each column's mean buckling held at zero, so it needn't be a minimum. Two cells' levels are lined up by the mean electrostatic potential at their N atoms. There is no vibrational, surface or interface energy.", "known_errors": ["The checks against measurements give mean differences, for r²SCAN+rVV10 unless another method is named. Our marks were set beforehand. A value's is in brackets, and changes between compositions or stresses have to be within 50% of their size, with 80% going the right way.", "The lattice constant a, against AlScN and GaScN films: 0.8% off on 13 values (mark 1%); the changes are 31% off; 9 of 9 go the right way. This met our marks.", "The ratio c/a, against AlScN, AlBN, GaScN and ZnMgO films: 0.9% off on 20 values (mark 1.5%); the changes are 33% off; 12 of 12 go the right way. This met our marks.", "The HSE06 gap, against AlScN, AlBN, AlYN and ZnMgO films: 12% off on 13 values (mark 10%); the changes are 39% off; 7 of 8 go the right way. This missed our marks.", "The dopant's share past which rock salt is lower than wurtzite, against where it first appears in films: 33% off on 4 values (mark 25%). This missed our marks. It's 49% against 35 to 40% in AlScN, 37% against 58% in ZnMgO, and 19% against 30% in AlCrN.", "Other dopants weren't checked, nor the effects of vacancies or strain.", "VASP's r²SCAN+rVV10 differs by 1% on 7 energies (of 339 meV per formula unit on average).", "In undoped crystals, on 33 energies (of 350 meV per formula unit on average), the differences from the RPA are 3% for r²SCAN+rVV10, 5% for r²SCAN, 9% for PBEsol, 6% for LDA and 4% for HSE06.", "A doped cell's stress-free phases are searched twice, the second time harder. So a lower form may remain.", "Another quasi-random arrangement of the dopants changed 36 energies between phases by 5% on average, and 27 meV per formula unit at most."], "energy_over_the_wurtzite_phase_meV_per_formula_unit": {"layered hexagonal (held flat)": {"r²SCAN+rVV10": 417.0, "r²SCAN": 412.7, "PBEsol": 390.7, "LDA": 410.1, "HSE06": 420.3, "methods_agree_on_the_sign": "yes"}}, "lowest_of_these": {"r²SCAN+rVV10": "wurtzite", "r²SCAN": "wurtzite", "PBEsol": "wurtzite", "LDA": "wurtzite", "HSE06": "wurtzite"}, "changes": {"from": "GaN with Gd on 16.7% of the cation sites, as a (0001) film at 0% biaxial strain", "the layered hexagonal (held flat) phase's energy over the wurtzite phase's, in meV per formula unit": {"r²SCAN+rVV10": -42.3, "r²SCAN": -37.5, "PBEsol": -41.6, "LDA": -45.3, "HSE06": -38.2, "methods_agree_on_the_sign": "yes"}, "the wurtzite phase's gap, in eV": {"r²SCAN+rVV10": -0.08, "r²SCAN": -0.08, "PBEsol": -0.06, "LDA": -0.03, "HSE06": -0.13, "methods_agree_on_the_sign": "too close to tell"}, "the wurtzite phase's last filled and first empty levels, in eV": {"HSE06": [0.06, -0.07]}}, "phases": {"wurtzite": {"search": "PET-MAD relaxed 17 starts, of which 17 kept this phase, and r²SCAN+rVV10 refined 1.", "r²SCAN+rVV10": {"a_A": 3.323, "c_A": 5.226, "c_over_a": 1.573, "mean_u": 0.385, "least_and_most_buckling_of_a_column_A": [0.25, 0.7], "volume_per_cation_site_A3": 24.99, "by_element": {"Ga": {"coordination": 4.0, "bond_A": 1.968, "bader_charge_e": 1.63}, "Gd": {"coordination": 4.0, "bond_A": 2.255, "bader_charge_e": 1.91}, "N": {"coordination": 3.7, "bond_A": 1.987, "bader_charge_e": -1.68}}, "mean_stress_in_the_plane_GPa": 3.2}, "r²SCAN": {"a_A": 3.331, "c_A": 5.24}, "PBEsol": {"a_A": 3.326, "c_A": 5.229}, "LDA": {"a_A": 3.295, "c_A": 5.18}, "gap_eV": {"r²SCAN+rVV10": 2.14, "r²SCAN": 2.14, "PBEsol": 1.71, "LDA": 1.92, "HSE06": 2.96}}, "layered hexagonal (held flat)": {"r²SCAN+rVV10": {"a_A": 3.323, "c_A": 5.077, "c_over_a": 1.528, "mean_u": 0.5, "least_and_most_buckling_of_a_column_A": [0.0, 0.0], "volume_per_cation_site_A3": 24.28, "by_element": {"Ga": {"coordination": 3.2, "bond_A": 1.887, "bader_charge_e": 1.66}, "Gd": {"coordination": 4.2, "bond_A": 2.232, "bader_charge_e": 1.9}, "N": {"coordination": 2.9, "bond_A": 1.901, "bader_charge_e": -1.7}}, "mean_stress_in_the_plane_GPa": -10.6}, "r²SCAN": {"a_A": 3.331, "c_A": 5.138}, "PBEsol": {"a_A": 3.326, "c_A": 5.062}, "LDA": {"a_A": 3.295, "c_A": 5.002}, "gap_eV": {"r²SCAN+rVV10": 1.88, "r²SCAN": 1.86, "PBEsol": 1.45, "LDA": 1.68, "HSE06": 2.66}, "last_filled_and_first_empty_levels'_shifts_from_the_wurtzite_phase_eV": {"HSE06": [0.41, 0.1]}}}, "r²SCAN+rVV10_structure_of_the_wurtzite_phase": {"cell_A": [[9.969, 0.0, 0.0], [0.0, 11.511, 0.0], [0.0, 0.0, 10.451]], "fractional_positions": {"Ga": "0.0023 0.0008 0.0001; 0.1622 0.2468 0.9981; 0.9973 0.1619 0.2490; 0.1608 0.4075 0.2468; 0.9924 0.0000 0.5007; 0.1547 0.2503 0.4995; 0.9967 0.1666 0.7496; 0.1621 0.4094 0.7532; 0.0094 0.5047 0.9966; 0.1570 0.7561 0.0021; 0.0039 0.6754 0.2509; 0.1558 0.9249 0.2480; 0.9936 0.4993 0.5074; 0.1537 0.7574 0.5020; 0.9958 0.6682 0.7495; 0.1565 0.9219 0.7541; 0.3271 0.9994 0.0031; 0.4984 0.2517 0.0057; 0.3284 0.1747 0.2455; 0.5078 0.4002 0.2520; 0.5067 0.2431 0.4950; 0.3284 0.1580 0.7531; 0.3295 0.4894 0.0150; 0.4968 0.7528 0.9982; 0.5050 0.9270 0.2532; 0.5106 0.7543 0.5093; 0.4986 0.9195 0.7499; 0.8338 0.2516 0.9946; 0.6708 0.1597 0.2549; 0.6759 0.9969 0.5034; 0.8336 0.2498 0.5058; 0.6690 0.1640 0.7439; 0.8412 0.4198 0.7552; 0.6636 0.4993 0.9998; 0.8454 0.7505 0.9978; 0.8401 0.9202 0.2544; 0.6777 0.5005 0.5116; 0.8353 0.7492 0.5065; 0.6775 0.6732 0.7545; 0.8423 0.9144 0.7477", "Gd": "0.3317 0.0048 0.4886; 0.5072 0.4011 0.7475; 0.3257 0.6730 0.2354; 0.3280 0.4903 0.4781; 0.3270 0.6714 0.7506; 0.6685 0.0023 0.9902; 0.8452 0.4126 0.2455; 0.6695 0.6742 0.2467", "N": "0.9973 0.0048 0.1876; 0.1576 0.2460 0.1852; 0.9942 0.1630 0.4396; 0.1304 0.4043 0.4307; 0.9973 0.0056 0.6886; 0.1628 0.2448 0.6906; 0.9975 0.1653 0.9373; 0.1666 0.4114 0.9426; 0.0282 0.5183 0.1803; 0.1458 0.7708 0.1846; 0.9967 0.6633 0.4410; 0.1415 0.9133 0.4327; 0.0040 0.5008 0.6962; 0.1405 0.7651 0.6873; 0.0039 0.6656 0.9358; 0.1644 0.9196 0.9429; 0.3301 0.0063 0.1995; 0.5043 0.2381 0.1921; 0.3284 0.1965 0.4298; 0.5305 0.4045 0.4444; 0.3257 0.9945 0.7034; 0.4962 0.2151 0.6775; 0.3319 0.1665 0.9436; 0.4940 0.4168 0.9599; 0.3355 0.4720 0.2088; 0.4995 0.7778 0.1787; 0.3322 0.6889 0.4623; 0.5233 0.9109 0.4394; 0.3181 0.4864 0.6907; 0.5217 0.7601 0.6945; 0.3270 0.6600 0.9763; 0.4774 0.9097 0.9342; 0.6725 0.9992 0.2049; 0.8320 0.2279 0.1805; 0.6733 0.1614 0.4435; 0.8337 0.4151 0.4606; 0.6733 0.9977 0.6988; 0.8331 0.2525 0.6937; 0.6635 0.1921 0.9280; 0.8389 0.4204 0.9483; 0.6522 0.4901 0.1829; 0.8543 0.7634 0.1832; 0.6703 0.6639 0.4611; 0.8349 0.9127 0.4441; 0.6878 0.5115 0.6990; 0.8377 0.7523 0.6929; 0.6692 0.6694 0.9478; 0.8560 0.9076 0.9323"}}, "run_times": ["one phase's search with PET-MAD, and its r²SCAN+rVV10 relaxations in our DFT code (96 atoms): 172 s on 4 vCPUs (AMD EPYC).", "one phase's search with PET-MAD, and its r²SCAN+rVV10 relaxations in our DFT code (96 atoms): 136 s on 8 vCPUs (AMD EPYC).", "one phase's r²SCAN+rVV10 relaxations in our DFT code as a clamped film, with starts and steps from PET-MAD (96 atoms): 308 s on 8 vCPUs (Intel Xeon).", "one route's r²SCAN+rVV10 relaxations and elastic bands in our DFT code, with starts and steps from PET-MAD (96 atoms): 1,568 s on 8 vCPUs (Intel Xeon).", "r²SCAN+rVV10 single points in our DFT code, with a search for lower electronic states and Bader charges (96 atoms): 478 s on 8 vCPUs (AMD EPYC).", "the phases, bands and saddle relaxed again in r²SCAN, in our DFT code, with steps from PET-MAD (96 atoms): 1,389 s on 8 vCPUs (Intel Xeon).", "r²SCAN single points in our DFT code, with a search for lower electronic states (96 atoms): 466 s on 8 vCPUs (Intel Xeon).", "the phases, bands and saddle relaxed again in PBEsol, in our DFT code, with steps from PET-MAD (96 atoms): 451 s on 8 vCPUs (AMD EPYC).", "PBEsol single points in our DFT code, with a search for lower electronic states (96 atoms): 189 s on 8 vCPUs (AMD EPYC).", "the phases, bands and saddle relaxed again in LDA, in our DFT code, with steps from PET-MAD (96 atoms): 407 s on 8 vCPUs (AMD EPYC).", "LDA single points in our DFT code, with a search for lower electronic states (96 atoms): 701 s on 8 vCPUs (Intel Xeon).", "HSE06 single points in our DFT code, with a search for lower electronic states (96 atoms): 31 s on one H100."]}